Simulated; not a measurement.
{"formula": "La3BeAlS7", "space_group": "P6_3", "property": "surface energy and band edges", "of": {"face": "(1 0 -1 1)", "terminations": ["La, with 2 S at 0.15 Å beneath it as cut", "Al, with S at 0.15 Å beneath it as cut"]}, "method": {"name": "r²SCAN on a slab", "program": "dft"}, "notes": ["The cut breaks 11.9 La–S (2.97 to 3.67 Å), 2.8 Al–S (2.46 Å) and 1.8 Be–S (2.10 Å) bonds per nm², for the two new faces together.", "The slab's two sides differ, so its energy and stress are their means, and any pair of numbers is in the order of the terminations.", "The slab is bare and stoichiometric. A learned potential (PET-OMat) chose its cut.", "The remaining notes are on the crystal's structure and ground state.", "The gap in r²SCAN is typically 20 to 30% too narrow, by our tests."], "caution": "Some of these results are doubtful; see the notes after them.", "structure": {"cell": {"a": 10.198, "c": 5.989}, "sites": [["La", "6c", 0.1411, 0.3916, 0], ["Be", "2b", "1/3", "2/3", 0.4126], ["Al", "2a", 0, 0, 0.2956], ["S", "2b", "1/3", "2/3", 0.7633], ["S", "6c", 0.0785, 0.2153, 0.5527], ["S", "6c", 0.1125, 0.5925, 0.2845]], "relaxed_in": "r²SCAN", "starting_structure": "a calculated one from the Materials Project", "slab": {"atoms": 120, "thickness_A": 24.8, "surface_cell": {"a": 10.2, "b": 11.83, "gamma": 64.5}}}, "values": {"mean_surface_energy_J_per_m2": null, "ionisation_energy_eV": null, "electron_affinity_eV": null}, "ground_state": {"method": "r²SCAN", "program": "dft", "energy_above_hull_meV_per_atom": 66, "magnetic_order": "none"}, "notes_on_the_results": {"notes": ["As cut, the slab has an electric field inside, from a polar cut or from charge that passes between its sides, and it wasn't relaxed. Another termination of this face needn't have one. Such a field tilts a slab's levels, and makes its energy depend on its thickness. So its figures are unreliable, and none is given as a value.", "The remaining notes are on the crystal's structure and ground state.", "The crystal lies 66 meV per atom above another structure of this formula, one from the Materials Project in space group P6_3 too but with its atoms arranged differently."], "on_the_method": {"known_error": "None applies, since it gives no value."}}, "run_times": {"this_property": ["The learned potential PET-OMat, first guess at the structure, which DFT may not use (24 atoms): 8 s on 4 vCPUs (Intel Xeon).", "The learned potential PET-OMat, screening and relaxations of candidate slabs, 6 runs: from 1.7 min (at most 128 atoms, 1 face) to 5.7 min (at most 128 atoms, 13 faces) on 16 vCPUs, summing to 15 min.", "r²SCAN single point, 19 runs: from 10 s (24 atoms, 36 k-points) to 18 min (120 atoms, 30 k-points, cell with vacuum) on 16 vCPUs, summing to 71 min.", "r²SCAN single point (24 atoms, 20 k-points): 38 s on 4 vCPUs (Intel Xeon).", "r²SCAN single point, 3 runs (24 atoms): from 22 s (20 k-points) to 56 s (28 k-points) on 4 vCPUs (Intel Xeon), summing to 1.8 min.", "r²SCAN single point (48 atoms, 8 k-points, cell with vacuum): 18 s on 16 vCPUs (AMD EPYC).", "r²SCAN relaxation in a fixed cell (48 atoms, 6 k-points, cell with vacuum, 5 steps): 1.9 min on 4 vCPUs (Intel Xeon 6975P-C).", "r²SCAN relaxation in a fixed cell (72 atoms, 6 k-points, cell with vacuum, 7 steps): 31 s on 16 vCPUs (AMD EPYC).", "r²SCAN single point with band energies (72 atoms, 8 k-points, bands at 18 k-points, cell with vacuum): 2.4 min on 16 vCPUs (Intel Xeon).", "r²SCAN single point with band energies, 2 runs (24 atoms, bands at 1 k-point): 18 s (36 k-points) and 24 s (16 k-points) on 4 vCPUs.", "HSE06 single point with band energies (24 atoms, 36 k-points, bands at 2 k-points): 28 s on 32 vCPUs (AMD EPYC).", "HSE06 single point (48 atoms, 6 k-points, cell with vacuum): 2.3 min on 16 vCPUs (Intel Xeon).", "Together these used 25 vCPU-hours.", "These runs were for 7 cuts of its faces together."]}}